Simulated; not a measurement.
{"property": "capture of carriers at a defect's level", "host": "monoclinic HfO₂", "formula": "HfO2", "space_group": "P2_1/c", "defect": "an interstitial Ta", "symbol": "Ta_i", "level": "(-2/-3)", "series": ["Capture at the levels of Ta_i in monoclinic HfO₂", "Capture at the (-2/-3) level of Ta_i in monoclinic HfO₂, alone and with a neighbouring defect", "Capture at the (-2/-3) level of interstitials in monoclinic HfO₂", "Capture at the (-2/-3) level of interstitial Ta, in several hosts"], "method": "Every value is calculated by DFT, and not measured, in our plane-wave PAW DFT code. Each is under its method's name: the screened hybrid HSE06; DD-r²SCAN, which is r²SCAN with a share of 1/ε∞ = 0.22 of unscreened exact exchange; the middle-range hybrid HISS; or plain r²SCAN, whose gap is too narrow. The cell has 144 sites, on r²SCAN's lattice, with one mean-value k-point and smooth cutoffs centred on 510 eV (HSE06 and HISS) and 540 eV (DD-r²SCAN and r²SCAN). Each charge's start came from a search of many sites, shapes and spins in r²SCAN and HSE06. HSE06 relaxed those starts. To find two states that a downhill path joins, one charge's structure is then given the other charge and relaxed. Each method relaxed both states at those spins, and followed each along the line through the minima, with closed shells kept unpolarised. Lower electronic states were searched for at both minima's structures, and not at the other points. The points take a looser SCF tolerance than the default, which moved a test's energy by under 0.2 meV. Where the carrier leaves its orbital on the defect, the difference of the two curves is extended as a straight line. Levels have Kumagai and Oba's correction (Phys. Rev. B 89, 195205), and count from that method's own band edges. The ions beyond the cell are added, as a second vibration that a point charge displaces, to the relaxation energies, Huang–Rhys factors, light, barriers and cross-sections. Cross-sections follow Alkauskas, Yan and Van de Walle (Phys. Rev. B 90, 075202), on each method's anharmonic curves. All take HSE06's electron–phonon coupling with the bands within 26 meV of the edge, uncorrected for the cell's charge, and a point charge's Sommerfeld factor at HSE06's harmonic mean mass. That analysis is by our own code. There is no spin–orbit coupling, dispersion term, vibrational entropy or narrowing of the gap by vibrations.", "lab_check": {"result": "This kind missed most of the marks that were set before it was compared with measurements. Only its levels passed. The figures are HSE06's, mostly for Si, Ge and GaN, and no gate oxide or silicon nitride was checked.", "levels": "Passed in HSE06 and DD-r²SCAN, and missed in the other two. 55 of 57 were found, and missed by 0.13 eV on average (10% of the gap), and by up to 0.67. DD-r²SCAN's missed by 0.13, HISS's by 0.18 and r²SCAN's by 0.28. Differences within a host missed by 0.14 eV, which is 90% of their mean size, though those over 0.2 eV had the right sign in 93% of pairs. The only three in oxides (Ga₂O₃ and ZnO) were all about 0.4 eV too shallow (34 to 71% of their depth). HSE06's gaps of GaN and AlN are 8% too narrow, and the other hybrids' 5 to 16% too wide. Oxides' gaps may be further off.", "relaxation_energies": "Missed. 20 were too large by 0.17 eV on average (53% of the measured mean), as an offset and not a factor, and the other hybrids' were larger still. In GaN about 0.07 eV of that comes from how the measured ones are defined. Changes within a host were good to 28%, and those over 0.1 eV had the right sign in 96% of pairs. Ten phonon energies were 37% too low, largely as they leave out the ions beyond the cell.", "light": "Missed. All 16 energies were too low, by 0.45 eV on average (17%; DD-r²SCAN's missed by 12% and HISS's by 11%) and by up to 1.3 in ZnO, though changes over 0.2 eV within a host all had the right sign. Ten widths in GaN were within 11% on average, but their order was unreliable.", "cross_sections": "Missed badly. 30 of 44 got a value. The 16 that release under three times their relaxation energy were off by a median factor of 10, and by up to 10⁵. The other 14 were off by a median factor of about 6,000, and by up to 10¹⁰ or more, nearly all too low, as were all 7 at attractive centres.", "barriers": "Missed. The cross-sections' own had a value for only 11, which missed by 0.02 eV on average, or as much as their size. Of the 16 classical barriers on the curves, 8 were under 0.1 eV, and the rest were 0.12 to 2.3 eV. So a high barrier or a small cross-section here doesn't show that the real capture is slow."}, "known_error": "A random sample, of 69 levels of 25 defects, was repeated in HSE06 in a cell about twice as large, at one k-point. In gaps over 2 eV the levels moved by 0.3% of the gap on average, the relaxation energies by 1.5% of their mean and the barriers by 5% of theirs. In narrower gaps those were 1.3%, 7% and 27%, the last mostly in a few cases. Cross-sections typically moved under twofold, but at worst by over 10⁵ (in Ge). By the later, fuller set of those repeats, about one in nine distances between the minima, and one in seven Huang–Rhys factors, moved by 10% or more. Searching 26 crossings in all coordinates changed their barriers by about 20% of their mean, and lowered 5 by over 0.1 eV. In a small cell, VASP's HSE06 repeated 172 sums of the two relaxation energies to 0.3% of their mean in the wider gaps, and to 0.5% in the narrower. In one more it ended in another electronic state, and was 55% higher. A barrier that rests on an extended curve is rough. Searching 47 defects again, with three times the random moves, found a state that was over 0.1 eV lower at 5 of their 154 stable charges (3%), all in oxides.", "definitions": "Q is the mass-weighted distance along the straight line from the higher charge's minimum (x = 0) to the lower's (x = 1). A charge's relaxation energy is its energy at the other's structure above its own minimum. Its phonon energy is from the cell's curvature along Q about that minimum, and its Huang–Rhys factor counts the phonons in its relaxation. A barrier on the curves is the least classical energy at which the two states meet, with the carrier at its band's edge. Tunnelling or a crossing off the line can make a real activation energy far lower, and a repulsive centre's field adds to it. Marcus's is (released − λ)²/4λ, for the mean relaxation energy λ, where the two are within twofold. A capture is inverted if it releases more than the final charge's relaxation energy. Light's energies are vertical ones, between the level and that band's edge. They're given where they lie in the gap and both charges keep the carrier on the defect, and don't show that it glows. A width is at half height, for a Gaussian. It takes one vibration along the line for all those in the cell, and so is narrower than they would give wherever soft and stiff ones both take part. A cross-section is for direct capture by many phonons alone, into one final structure, and is the coefficient over √(3kT/m), with the density-of-states mass. It leaves out capture through excited or hydrogen-like states, other vibrations, Auger capture and light, so a real one can be far larger. The carrier is taken to be in its band, though many oxides trap holes by themselves. A host's atom between the sites, with an empty site beside it, has sometimes just swung aside by about 1 Å, with its bonds whole. A small v is a vacancy.", "notes_with_values_in_HSE06_unless_they_name_another_method": ["In this host HSE06 traps a hole with no defect, about 0.11 eV from its band's edge. So a defect binds one only by as much as its level is deeper than that.", "Some of these results are doubtful; see the notes after them."], "band_gap_eV": {"HSE06": 5.72, "DD-r²SCAN": 6.58, "HISS": 6.58, "r²SCAN": 4.59}, "level_above_valence_band_eV": {"HSE06": 5.52, "DD-r²SCAN": 6.08, "HISS": 6.3, "r²SCAN": 4.74}, "distance_between_the_minima_u½Å": {"HSE06": 5.75, "DD-r²SCAN": 6.04, "HISS": 5.94, "r²SCAN": 5.63}, "longest_move_of_an_atom_Å": {"HSE06": 0.35, "DD-r²SCAN": 0.36, "HISS": 0.36, "r²SCAN": 0.33}, "part_of_each_relaxation_energy_from_ions_beyond_the_cell_eV": 0.28, "states": [{"charge": -2, "net_spin_μB": 1, "structure_in_HSE06": "One Ta lies between the sites, with 5 O at 2.12 to 2.22 Å and 3 Hf at 2.56 to 2.84 Å.", "relaxation_energy_eV": {"HSE06": 0.7, "DD-r²SCAN": 0.71, "HISS": 0.74, "r²SCAN": 0.67}, "phonon_energy_meV": {"HSE06": 16, "DD-r²SCAN": 16, "HISS": 16, "r²SCAN": 15}, "Huang_Rhys_factor": {"HSE06": 30.0, "DD-r²SCAN": 30.0, "HISS": 32.0, "r²SCAN": 28.0}}, {"charge": -3, "net_spin_μB": 0, "structure_in_HSE06": "One Ta lies between the sites, with 5 O at 2.14 to 2.24 Å and 3 Hf at 2.58 to 2.82 Å.", "relaxation_is_a_rough_one_from_an_extended_curve_in": "r²SCAN", "relaxation_energy_eV": {"HSE06": 0.9, "DD-r²SCAN": 0.96, "HISS": 0.99, "r²SCAN": 0.87}, "phonon_energy_meV": {"HSE06": 16, "DD-r²SCAN": 17, "HISS": 17, "r²SCAN": 16}, "Huang_Rhys_factor": {"HSE06": 41.0, "DD-r²SCAN": 44.0, "HISS": 45.0, "r²SCAN": 40.0}}], "electron_capture": {"reaction": "Ta_i(-2) + e⁻ → Ta_i(-3)", "centre": "repulsive", "energy_released_eV": {"HSE06": 0.2, "DD-r²SCAN": 0.5, "HISS": 0.28, "r²SCAN": -0.15}, "barrier_on_the_curves_eV": {"DD-r²SCAN": 0.08}, "Marcus's_barrier_eV": {"HSE06": 0.11, "DD-r²SCAN": 0.03, "HISS": 0.1, "r²SCAN": 0.28}, "absorbed_light_that_frees_the_carrier_eV": {"HSE06": 0.9, "DD-r²SCAN": 1.21, "HISS": 1.02, "r²SCAN": 0.51}, "no_cross_section": "No usable electron–phonon coupling was obtained."}, "hole_capture": {"reaction": "Ta_i(-3) + h⁺ → Ta_i(-2)", "centre": "attractive", "energy_released_eV": {"HSE06": 5.52, "DD-r²SCAN": 6.08, "HISS": 6.3, "r²SCAN": 4.74}, "barrier_rests_on_an_extended_curve_in": "HSE06, DD-r²SCAN, HISS and r²SCAN", "barrier_on_the_curves_eV": {"HSE06": "over 2.5", "DD-r²SCAN": "over 2.5", "HISS": "over 2.5", "r²SCAN": "over 2.5"}, "Marcus's_barrier_eV": {"HSE06": "over 2.5", "DD-r²SCAN": "over 2.5", "HISS": "over 2.5", "r²SCAN": "over 2.5"}, "emitted_light_eV": {"HSE06": 4.82, "DD-r²SCAN": 5.37, "HISS": 5.56, "r²SCAN": 4.07}, "no_cross_section": "No usable electron–phonon coupling was obtained."}, "agreement_between_methods": {"the_level_lies": {"in the gap's upper half": "HSE06, DD-r²SCAN and HISS", "outside the gap": "r²SCAN"}, "the_lower_barrier_on_the_curves_is": {"the electron's": "HSE06, DD-r²SCAN, HISS and r²SCAN"}, "the_electron's_capture_is": {"not inverted": "HSE06, DD-r²SCAN, HISS and r²SCAN"}, "the_hole's_capture_is": {"inverted": "HSE06, DD-r²SCAN, HISS and r²SCAN"}, "range_of_λ_among_the_hybrids_as_percent_of_its_mean": 8}, "atoms_in_HSE06": {"orbital_that_takes_the_carrier": "By Löwdin's projections at x = 0.5 and one k-point, which can make like atoms differ, it has 41% on Ta1 (mostly d), 14% on Hf7 (mostly d), 8% on Hf5 (mostly d), 6% on Hf4 (mostly d) and 6% on Hf6 (mostly d), and 2% on the half of the atoms that is furthest from the defect.", "bonds_and_near_distances_that_change_most_Å_from_-2_to_-3": ["Hf7–O9 2.280 → 2.725", "Hf7–O8 2.173 → 2.363", "Hf7–O7 2.049 → 2.206", "O6–Hf8 2.172 → 2.057", "Hf7–O6 2.253 → 2.174", "O9–Hf9 2.241 → 2.163"], "columns": "atom | place at x = 0, in Å from the defect's middle | move to x = 1, in Å | moments at x = 0 and 1, in μB | Bader charges likewise", "nearest_atoms": ["Ta1 | 0.00 0.00 0.00 | -0.02 0.05 0.08 | 0.50 0.00 | 0.84 0.57", "O1 | -0.53 1.24 1.64 | -0.12 0.18 -0.04 | 0.03 0.00 | -1.39 -1.37", "O2 | -0.98 -1.73 0.85 | -0.07 -0.03 -0.07 | 0.02 0.00 | -1.38 -1.38", "O3 | -0.20 -0.68 -2.05 | -0.01 0.00 0.04 | 0.02 0.00 | -1.39 -1.39", "O4 | 0.19 1.91 -1.05 | 0.01 0.02 0.01 | 0.02 0.00 | -1.39 -1.39", "O5 | 1.89 -1.09 -0.37 | -0.01 0.03 0.03 | 0.02 0.00 | -1.43 -1.43", "Hf1 | 1.58 0.48 -1.96 | -0.02 0.00 0.05 | -0.02 0.00 | 2.38 2.41", "Hf2 | -2.24 0.02 1.36 | -0.04 0.00 -0.03 | 0.00 0.00 | 2.35 2.28", "Hf3 | 0.98 2.54 0.81 | -0.02 0.04 0.01 | -0.01 0.00 | 2.47 2.46", "Hf4 | -1.59 -2.08 -1.17 | 0.00 0.00 -0.02 | 0.08 0.00 | 2.51 2.55", "Hf5 | 0.89 -2.66 0.92 | -0.02 0.06 0.02 | 0.07 0.00 | 2.63 2.58", "O6 | 1.53 -1.19 2.37 | 0.15 -0.10 0.08 | 0.06 0.00 | -1.44 -1.42", "Hf6 | 2.96 0.06 1.27 | 0.00 0.00 0.04 | 0.10 0.00 | 2.56 2.56", "Hf7 | 0.40 0.43 3.45 | -0.02 -0.12 -0.33 | 0.04 0.00 | 2.75 2.43", "O7 | -0.75 1.94 4.22 | 0.05 -0.03 -0.02 | 0.00 0.00 | -1.36 -1.37", "O8 | 1.09 -1.02 4.91 | 0.02 0.00 0.01 | 0.00 0.00 | -1.41 -1.42", "Hf8 | 2.68 -2.15 3.94 | 0.03 -0.02 0.06 | 0.02 0.00 | 2.76 2.75", "O9 | 1.57 1.47 5.11 | 0.11 0.07 0.07 | 0.00 0.00 | -1.41 -1.40", "Hf9 | 2.66 3.03 3.93 | 0.00 -0.01 0.02 | 0.00 0.00 | 2.76 2.76"]}, "curves_in_HSE06": {"columns": "x | Q in u½Å | the cell's energy in eV above its own minimum, of Ta_i(-2) | of Ta_i(-3). Brackets mark a point that the curve leaves out, as one charge's electrons are changing their state there or before it, and a dash one that wasn't obtained.", "points": ["-1.11 | -6.40 | 2.653 | –", "-0.88 | -5.07 | 1.442 | (2.269)", "-0.64 | -3.66 | 0.634 | (1.462)", "-0.45 | -2.58 | 0.274 | (1.085)", "0.00 | 0.00 | 0.000 | 0.617", "0.25 | 1.44 | 0.047 | 0.410", "0.50 | 2.88 | 0.164 | 0.212", "0.75 | 4.32 | (0.322) | 0.060", "1.00 | 5.75 | (0.417) | 0.000", "1.39 | 8.01 | (0.766) | 0.189", "1.68 | 9.70 | (1.322) | 0.628", "1.99 | 11.45 | (2.249) | 1.424", "2.30 | 13.22 | (3.601) | 2.619"]}, "host_crystal": {"primitive_cell_Å": ["5.1136 0.0000 -0.0068", "0.0000 5.1816 0.0000", "-0.8647 0.0000 5.2237"], "supercell_matrix": [[-1, 2, -1], [1, 2, 1], [2, -1, -1]], "nearest_image_Å": 12.4, "means_over_directions_in_r²SCAN": {"optical_permittivity": 4.55, "static_permittivity": 17.6, "mean_longitudinal_optical_phonon_meV": 83}, "masses_of_one_band_and_valley_in_HSE06": {"electron": {"density_of_states": 1.6, "harmonic_mean": 1.3}, "hole": {"density_of_states": 3.1, "harmonic_mean": 2.7}}}, "notes_on_the_results": {"notes_with_values_in_HSE06_unless_they_name_another_method": ["Ta_i(-2) is never the lowest charge (a negative U), by at least 0.10 eV: -1 and -3 are equal at 5.61 eV from the valence band's edge.", "When the lowest Ta_i(-3) was given a hole, it relaxed to a state 0.08 eV above the lowest Ta_i(-2).", "In HSE06, DD-r²SCAN, HISS and r²SCAN the carrier changes its orbital on the defect between the minima. The curves keep to one orbital, so barriers beyond that change are less sure.", "In r²SCAN the level lies outside the gap, so one of the two charges would give up its carrier to a band."]}, "run_times": ["HSE06 relaxation and search for lower electronic states in our DFT code, 4 runs (145 atoms): 34 to 52 s each on one H100.", "HSE06 in our DFT code: both charges' relaxations, the points of both curves, and the searches for lower electronic states (145 atoms): 292 s on one H100.", "HSE06 relaxation of the perfect supercell, and band edges in the primitive cell, in our DFT code (144 atoms): 19 s on one H200.", "HSE06 electron–phonon couplings with the band edges in our DFT code (145 atoms): 77 s on one H100.", "DD-r²SCAN in our DFT code: both charges' relaxations, the points of both curves, and the searches for lower electronic states (145 atoms): 429 s on one H100.", "DD-r²SCAN relaxation of the perfect supercell, and band edges in the primitive cell, in our DFT code (144 atoms): 17 s on one H200.", "HISS in our DFT code: both charges' relaxations, the points of both curves, and the searches for lower electronic states (145 atoms): 503 s on one H100.", "HISS relaxation of the perfect supercell, and band edges in the primitive cell, in our DFT code (144 atoms): 49 s on one H200.", "r²SCAN in our DFT code: both charges' relaxations, the points of both curves, and the searches for lower electronic states (145 atoms): 1,620 s on 32 vCPUs (AMD EPYC 9755).", "r²SCAN relaxation of the perfect supercell, and band edges in the primitive cell, in our DFT code (144 atoms): 20 s on 32 vCPUs (AMD EPYC)."]}